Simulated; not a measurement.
{"material": "amorphous SiO₂/largely crystalline HfO₂ with an oxide layer of 75% Ti and 25% Pm", "family": "dipole layers between amorphous silica and largely crystalline hafnia", "design": {"dopant": "Ti", "codopant": "Pm", "share": 25}, "added_cations_1e14_per_cm2": {"Pm": 1.81, "Ti": 5.44}, "method": "Learned potentials made this structure. NEP89 quenched the two films, and PET-MAD relaxed them, and then, with every mass set to 25 u, melted the middle of the stack at 5000 K, held it at 3200 K for 4.5 ps, cooled it to 1400 K in 9 ps and then to 100 K, and relaxed it. r²SCAN in our DFT code at 500 eV (PAW, Γ point, dipole correction) then relaxed it for up to 12 steps, towards 0.12 eV/Å. Atoms tagged 0 stayed where the potentials put them, and those tagged 2 moved as one body. The undoped stacks' and crystalline oxides' values were calculated beforehand in our DFT code, with the same PAW files. A threshold shift is the vacuum step of a blank, which is the same stack with a layer of HfO₂, less this stack's. The learned potential is poor for open 4f shells, so it melted La in place of Pm, and only the DFT relaxation tells the two apart. There Pm is trivalent, with its 4f electrons held in the core, so their levels are left out of the gap.", "check_against_measurements": "This method missed its check: for six elements, differences between mean shifts were 0.32 V off, where 0.25 was allowed and predicting no change gives 0.44. That supports a large change's direction, and not its size. The other quantities are unchecked. No measured shift was compared for Pm. Measured with Ti alone, in other stacks: about +0.25 V for 1 nm of its oxide (Maeng et al., Applied Physics Letters 96, 082905, 2010).", "limits": "There is no silicon channel, gate metal or fixed charge, and the layer was put at the interface by hand. The potentials have no explicit long-range electrostatics. PET-MAD's energies favour large dipoles more than r²SCAN's do, so it probably exaggerates differences between layers. The slab's free faces can set its gap. The melt's height is fixed by an assumed volume for each oxide, which the added thickness mostly repeats.", "note": "This is one small glass. Its step scatters from glass to glass by 0.6 to 1.2 V, depending on the layer, so only the mean of many is a prediction. A state's shares are as our DFT code divides it among the atoms, and another division would give other shares.", "caution": "Some of these results are doubtful; see the notes after them.", "zero_of_the_shifts": "The blank only adds HfO₂ to HfO₂, which should shift nothing, yet its vacuum step lies 0.26 ± 0.05 V from that of the stack with no layer, for an unknown cause. So the zero of these shifts is unsure by about that much, and those from the blank were mostly more negative than the measured ones. This layer's mean shift is negative from the blank and positive from the stack with no layer, so the calculation doesn't show which way it moves a threshold.", "threshold_shift_of_all_cells_V": {"mean": -0.133, "standard_error": 0.073, "cells": 127, "mean_from_the_stack_with_no_layer": 0.135}, "r2SCAN": {"vacuum_step_hafnia_less_silica_eV": -1.025, "slab_gap_eV": 2.705, "highest_filled_state_shares": {"Si": 0.0, "O": 0.94, "Hf": 0.05, "Pm": 0.0, "Ti": 0.01}, "lowest_empty_state_shares": {"Si": 0.0, "O": 0.19, "Hf": 0.01, "Pm": 0.0, "Ti": 0.79}, "threshold_shift_V": -0.753, "largest_force_left_eV_per_angstrom": 0.094, "dopants": {"Pm": {"effective_coordination_number": 6.87, "oxygen_bond_angstrom": 2.458, "share_of_its_oxygens_on_Si": 0.13, "share_of_its_oxygens_on_Hf": 0.8}, "Ti": {"effective_coordination_number": 4.33, "oxygen_bond_angstrom": 1.857, "share_of_its_oxygens_on_Si": 0.36, "share_of_its_oxygens_on_Hf": 0.55}}, "Si_O_Si_bridges": 41, "oxygens_on_one_Si": 14, "O_O_bonds": 0}, "structure_from_the_learned_potentials": {"cell_angstrom": [10.5, 10.5, 29.0], "elements": "Si O O Si O O O O O O O O O O Si O O O O Si O Si O Si O O O Si O O Si O Si Si O O O O O Si O O Si Si Si Si Si O O O O O O Si Si O O O Si Si Si Si O O O O O O Si Si O O O O O Hf O O Hf Hf O O O Hf Hf O Hf O Hf O O Hf O O O O O O O O O O Hf Hf O Hf O Hf Hf Hf O O Hf O O O O O O O O Hf O O O O O O Hf O O Hf O Hf Hf O Hf O Hf Hf Hf O O O O Pm O O O O O O O Ti Ti O Ti O Pm Ti O Ti Ti O O O O", "tags": "01100000110010110111111101010010011001101110101111100110110000110000011012222112121222122211122222122121112111112111221112112121122211112221212211111111111111111111111", "positions_angstrom": [[5.218, 5.362, 8.133], [1.371, 5.954, 11.497], [8.195, 3.77, 9.44], [4.324, 3.213, 6.244], [1.137, 1.319, 6.06], [6.629, 0.207, 6.263], [0.399, 10.289, 8.214], [4.559, 6.758, 7.574], [2.765, 4.168, 10.161], [2.285, 3.892, 12.857], [2.836, 3.386, 5.602], [2.194, 7.564, 6.79], [0.677, 8.038, 10.137], [7.838, 1.337, 8.38], [1.608, 3.256, 9.48], [9.401, 6.086, 10.213], [4.456, 1.588, 6.373], [9.106, 9.486, 9.864], [6.036, 7.059, 11.767], [8.97, 2.507, 14.279], [5.431, 5.479, 9.705], [4.287, 9.906, 9.639], [10.006, 6.208, 15.585], [6.639, 2.912, 12.216], [0.028, 6.51, 5.642], [2.552, 5.975, 14.997], [10.154, 7.907, 7.795], [0.086, 6.827, 11.063], [5.563, 3.87, 5.368], [4.366, 4.037, 7.667], [1.892, 0.771, 11.342], [4.326, 9.26, 6.422], [7.028, 4.199, 6.07], [9.414, 4.806, 9.227], [2.206, 1.222, 12.885], [3.38, 8.829, 8.786], [7.637, 2.713, 6.278], [5.243, 9.286, 10.812], [3.173, 0.176, 10.547], [1.472, 2.885, 6.339], [3.97, 5.6, 11.917], [6.264, 9.016, 13.448], [5.335, 8.447, 12.227], [0.607, 7.782, 6.472], [2.569, 4.887, 11.611], [0.201, 0.11, 6.593], [9.455, 0.048, 11.056], [6.379, 4.478, 11.935], [0.532, 10.373, 11.451], [8.066, 2.772, 12.959], [3.85, 8.272, 12.96], [1.792, 2.91, 7.93], [9.182, 0.542, 6.282], [5.469, 5.632, 11.309], [7.962, 2.192, 9.746], [9.522, 5.233, 7.691], [6.693, 2.138, 10.769], [5.509, 2.321, 13.193], [10.381, 8.952, 9.027], [7.81, 1.194, 6.778], [5.103, 0.162, 6.815], [3.623, 8.076, 7.361], [0.246, 4.051, 9.647], [9.225, 1.553, 10.526], [5.194, 0.178, 8.422], [0.514, 9.245, 5.758], [6.644, 5.122, 7.365], [0.252, 3.848, 5.866], [9.777, 5.136, 6.104], [10.4, 5.081, 16.717], [4.068, 0.247, 15.208], [8.309, 4.967, 5.382], [3.23, 2.929, 15.426], [5.551, 8.561, 21.807], [5.552, 5.842, 21.623], [2.054, 7.097, 23.204], [2.054, 5.843, 21.623], [1.657, 8.782, 14.904], [9.116, 5.596, 19.442], [5.549, 1.841, 23.196], [7.358, 9.995, 19.915], [3.799, 0.548, 23.561], [3.748, 9.785, 19.851], [7.3, 9.679, 22.093], [0.302, 4.434, 22.11], [2.048, 3.316, 21.814], [3.569, 4.832, 16.27], [7.298, 2.988, 23.63], [9.048, 1.841, 23.198], [9.051, 3.32, 21.817], [8.835, 9.91, 17.779], [5.126, 1.986, 15.095], [6.01, 1.94, 16.822], [7.3, 8.243, 23.626], [2.045, 0.593, 21.609], [9.055, 5.847, 21.629], [9.048, 0.594, 21.61], [2.053, 8.563, 21.806], [7.402, 4.799, 19.997], [0.299, 2.988, 23.632], [5.549, 0.59, 21.608], [5.57, 3.577, 18.565], [3.801, 4.431, 22.103], [1.951, 0.187, 19.456], [2.522, 4.142, 17.886], [5.547, 5.418, 19.295], [3.803, 8.245, 23.625], [2.099, 5.583, 19.375], [5.573, 9.175, 15.517], [7.293, 3.426, 17.35], [5.717, 7.54, 19.201], [3.799, 4.774, 20.075], [5.552, 7.095, 23.205], [0.743, 3.877, 16.11], [2.388, 7.507, 19.241], [3.075, 1.498, 18.358], [7.298, 0.547, 23.565], [3.804, 5.8, 23.577], [8.436, 10.195, 12.242], [0.207, 9.811, 19.964], [7.921, 2.106, 18.787], [3.802, 9.68, 22.089], [0.348, 4.741, 20.022], [8.822, 7.407, 18.755], [7.302, 5.8, 23.583], [5.453, 4.395, 15.634], [9.052, 8.566, 21.815], [1.429, 1.162, 15.709], [9.096, 0.619, 19.379], [5.552, 3.315, 21.811], [0.309, 5.8, 23.586], [2.048, 1.841, 23.197], [5.525, 9.707, 17.646], [1.602, 2.428, 17.314], [3.984, 8.248, 18.356], [5.014, 7.06, 14.96], [0.303, 9.681, 22.091], [0.296, 0.546, 23.566], [9.054, 7.098, 23.211], [7.222, 8.658, 18.372], [7.301, 4.434, 22.108], [9.236, 4.462, 17.703], [3.799, 2.989, 23.626], [0.306, 8.244, 23.625], [10.472, 2.94, 13.819], [5.423, 1.289, 19.112], [8.276, 3.194, 15.562], [4.163, 6.161, 17.733], [9.157, 0.908, 14.551], [0.635, 6.096, 17.792], [3.685, 8.518, 16.273], [1.467, 1.989, 10.413], [1.863, 9.678, 17.621], [3.176, 7.579, 14.553], [1.729, 2.605, 13.988], [8.995, 8.636, 14.768], [9.131, 6.952, 14.123], [6.95, 7.943, 16.408], [10.4, 8.343, 17.088], [6.416, 6.11, 15.737], [6.662, 0.314, 15.022], [8.076, 10.1, 14.003], [2.418, 10.114, 15.854], [0.428, 1.595, 18.713], [9.87, 7.172, 12.488], [7.596, 6.055, 14.36], [6.902, 5.52, 17.464]]}, "structure_after_r2SCAN": {"cell_angstrom": [10.5, 10.5, 29.0], "elements": "Si O O Si O O O O O O O O O O Si O O O O Si O Si O Si O O O Si O O Si O Si Si O O O O O Si O O Si Si Si Si Si O O O O O O Si Si O O O Si Si Si Si O O O O O O Si Si O O O O O Hf O O Hf Hf O O O Hf Hf O Hf O Hf O O Hf O O O O O O O O O O Hf Hf O Hf O Hf Hf Hf O O Hf O O O O O O O O Hf O O O O O O Hf O O Hf O Hf Hf O Hf O Hf Hf Hf O O O O Pm O O O O O O O Ti Ti O Ti O Pm Ti O Ti Ti O O O O", "tags": "01100000110010110111111101010010011001101110101111100110110000110000011012222112121222122211122222122121112111112111221112112121122211112221212211111111111111111111111", "positions_angstrom": [[5.218, 5.362, 8.133], [1.317, 6.021, 11.576], [8.188, 3.815, 9.437], [4.324, 3.213, 6.244], [1.137, 1.319, 6.06], [6.629, 0.207, 6.263], [0.399, 10.289, 8.214], [4.559, 6.758, 7.574], [2.746, 4.388, 10.055], [2.442, 3.959, 12.735], [2.836, 3.386, 5.602], [2.194, 7.564, 6.79], [0.744, 8.049, 10.077], [7.838, 1.337, 8.38], [1.645, 3.35, 9.457], [9.416, 6.124, 10.202], [4.456, 1.588, 6.373], [9.132, 9.498, 9.893], [6.133, 7.087, 11.664], [9.004, 2.753, 14.073], [5.432, 5.483, 9.69], [4.322, 9.904, 9.616], [10.014, 6.353, 15.301], [6.568, 2.922, 12.095], [0.028, 6.51, 5.642], [2.352, 6.132, 14.847], [10.154, 7.907, 7.795], [0.087, 6.904, 11.027], [5.563, 3.87, 5.368], [4.366, 4.037, 7.667], [1.996, 0.836, 11.311], [4.326, 9.26, 6.422], [7.028, 4.199, 6.07], [9.423, 4.83, 9.232], [2.223, 1.265, 12.866], [3.38, 8.829, 8.786], [7.637, 2.713, 6.278], [5.377, 9.324, 10.725], [3.269, 0.174, 10.575], [1.472, 2.885, 6.339], [3.928, 5.866, 11.832], [6.68, 8.982, 13.271], [5.614, 8.536, 12.128], [0.607, 7.782, 6.472], [2.577, 5.028, 11.544], [0.201, 0.11, 6.593], [9.561, 0.135, 10.993], [6.256, 4.495, 11.918], [0.644, 10.437, 11.295], [8.012, 2.786, 12.796], [4.265, 8.609, 13.116], [1.792, 2.91, 7.93], [9.182, 0.542, 6.282], [5.449, 5.701, 11.274], [7.98, 2.229, 9.708], [9.522, 5.233, 7.691], [6.668, 2.152, 10.659], [5.417, 2.313, 13.014], [10.381, 8.952, 9.027], [7.81, 1.194, 6.778], [5.103, 0.162, 6.815], [3.623, 8.076, 7.361], [0.238, 4.048, 9.658], [9.286, 1.621, 10.44], [5.194, 0.178, 8.422], [0.514, 9.245, 5.758], [6.644, 5.122, 7.365], [0.252, 3.848, 5.866], [9.777, 5.136, 6.104], [10.454, 5.212, 16.392], [4.097, 0.471, 15.048], [8.309, 4.967, 5.382], [3.268, 3.126, 15.266], [5.715, 8.78, 21.41], [5.716, 6.061, 21.226], [2.218, 7.316, 22.808], [2.217, 6.062, 21.226], [1.654, 8.895, 14.58], [9.29, 5.828, 19.086], [5.713, 2.06, 22.799], [7.482, 10.157, 19.495], [3.963, 0.767, 23.164], [3.924, 9.976, 19.465], [7.464, 9.898, 21.696], [0.465, 4.653, 21.714], [2.212, 3.535, 21.417], [3.717, 5.084, 15.907], [7.462, 3.207, 23.233], [9.212, 2.06, 22.802], [9.215, 3.538, 21.421], [8.997, 10.076, 17.387], [5.181, 2.227, 14.963], [6.243, 1.996, 16.589], [7.464, 8.462, 23.23], [2.208, 0.812, 21.213], [9.219, 6.066, 21.232], [9.212, 0.813, 21.213], [2.217, 8.782, 21.41], [7.571, 5.008, 19.599], [0.462, 3.207, 23.235], [5.713, 0.809, 21.212], [5.69, 3.718, 18.296], [3.965, 4.65, 21.706], [2.109, 0.368, 19.087], [2.598, 4.418, 17.513], [5.682, 5.604, 18.956], [3.966, 8.464, 23.228], [2.25, 5.857, 18.984], [5.54, 9.376, 15.029], [7.393, 3.584, 17.118], [5.892, 7.731, 18.815], [3.92, 5.005, 19.702], [5.716, 7.314, 22.809], [0.738, 3.963, 15.784], [2.424, 7.807, 18.749], [3.265, 1.724, 18.076], [7.462, 0.766, 23.169], [3.968, 6.019, 23.181], [8.657, 10.381, 12.275], [0.366, 9.976, 19.572], [8.047, 2.262, 18.525], [3.966, 9.898, 21.692], [0.522, 4.962, 19.645], [8.917, 7.589, 18.286], [7.466, 6.019, 23.186], [5.585, 4.33, 15.417], [9.216, 8.785, 21.418], [1.456, 1.39, 15.422], [9.255, 0.784, 18.989], [5.715, 3.534, 21.414], [0.473, 6.019, 23.189], [2.212, 2.06, 22.8], [5.599, 9.888, 17.255], [1.794, 2.659, 17.044], [4.165, 8.435, 17.981], [4.796, 6.655, 14.8], [0.467, 9.9, 21.694], [0.46, 0.765, 23.169], [9.218, 7.317, 22.814], [7.347, 8.872, 17.908], [7.464, 4.652, 21.711], [9.319, 4.616, 17.422], [3.963, 3.208, 23.23], [0.47, 8.463, 23.228], [10.472, 3.121, 13.452], [5.589, 1.384, 18.744], [8.335, 3.583, 15.263], [4.224, 6.352, 17.482], [9.227, 1.217, 14.593], [0.681, 6.26, 17.454], [3.728, 8.616, 15.897], [1.672, 2.106, 10.422], [1.936, 9.949, 17.202], [3.11, 7.654, 14.357], [1.69, 2.749, 13.855], [9.149, 8.862, 14.816], [9.111, 7.228, 13.973], [6.776, 8.04, 15.98], [10.599, 8.479, 16.845], [6.477, 6.18, 15.413], [6.668, 0.484, 14.7], [8.272, 10.333, 14.017], [2.414, 10.326, 15.449], [0.586, 1.784, 18.399], [9.873, 7.467, 12.363], [7.627, 6.248, 14.012], [6.961, 5.685, 17.119]]}, "notes_on_the_results": {"known_limit": "Where our DFT code holds a lanthanide's 4f shell in the core, it uses pslibrary's PAW files with an added f projector. That projector was set by agreement with VASP, so a repeat in VASP isn't wholly independent. "}, "run_times": ["melt and quench of 2 cells with the learned potential PET-MAD, 64 runs (167 atoms): 2,032 to 8,424 s each on 4 vCPUs (AMD EPYC, Intel Xeon).", "r²SCAN relaxation in our DFT code, 128 runs (167 atoms): 123 to 1,285 s each on 16 vCPUs (AMD EPYC, Intel Xeon).", "HSE06 single point in our DFT code, 4 runs (167 atoms): 502 to 1,219 s each on 16 vCPUs (AMD EPYC, Intel Xeon)."]}